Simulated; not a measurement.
{"formula": "MgRh2Zn3", "space_group": "P2_1/m", "property": "electric field gradients and quadrupole couplings", "method": {"name": "r²SCAN", "program": "dft", "known_error": "In our tests on 74 crystals, 83 quadrupole couplings of various elements lay typically 10% from the measured ones, and within 25% four times in five, though small ones can be far off."}, "notes": ["The gradients are for atoms at rest. Vzz is the tensor's principal value of largest size. A coupling is the size of eQVzz/h, for the isotope's tabulated quadrupole moment Q (Stone, IAEA, INDC(NDS)-0833, 2021). A site's number counts its element's sites in the structure's order."], "caution": "Some of these results are doubtful; see the notes after them.", "values": {"sites": {"Mg": {"Vzz_1e21_V_per_m2": 1.92, "asymmetry": 0.15, "isotope": "25Mg", "quadrupole_coupling_size_MHz": 9.24, "highest_NQR_line_MHz": 2.76}, "Rh1": {"Vzz_1e21_V_per_m2": -2.78, "asymmetry": 0.18}, "Rh2": {"Vzz_1e21_V_per_m2": -2.4, "asymmetry": 0.51}, "Zn1": {"Vzz_1e21_V_per_m2": -3.11, "asymmetry": 0.57, "Vzz_axis": "at 70° to its shortest bond (to Rh)", "isotope": "67Zn", "quadrupole_coupling_size_MHz": 9.17, "highest_NQR_line_MHz": 2.61}, "Zn2": {"Vzz_1e21_V_per_m2": 6.56, "asymmetry": 0.38, "Vzz_axis": "at 75° to its shortest bond (to Rh)", "isotope": "67Zn", "quadrupole_coupling_size_MHz": 19.4, "highest_NQR_line_MHz": 5.65}, "Zn3": {"Vzz_1e21_V_per_m2": -3.76, "asymmetry": 0.28, "Vzz_axis": "towards a neighbouring Rh", "isotope": "67Zn", "quadrupole_coupling_size_MHz": 11.1, "highest_NQR_line_MHz": 3.28}}}, "structure": {"cell": {"a": 5.218, "b": 4.066, "c": 7.968, "beta": 93.67}, "sites": [["Mg", "2e", 0.1164, 0.25, 0.2795], ["Rh", "2e", 0.1596, 0.25, 0.6185], ["Rh", "2e", 0.644, 0.25, 0.8838], ["Zn", "2e", 0.1505, 0.25, 0.9399], ["Zn", "2e", 0.6155, 0.25, 0.2158], ["Zn", "2e", 0.6507, 0.25, 0.5488]], "relaxed_in": "r²SCAN", "starting_structure": "a calculated one from the Alexandria database"}, "ground_state": {"method": "r²SCAN", "program": "dft", "energy_above_hull_meV_per_atom": 23, "magnetic_order": "none"}, "notes_on_the_results": {"notes": ["At Mg, Rh1 and Rh2, a coarser mesh of k-points may change the gradient by up to a quarter, or by 0.04 × 10²¹ V/m² where it is small."]}, "run_times": {"this_property": ["r²SCAN single point with electric field gradients, 2 runs (12 atoms): 13 s (480 k-points) and 28 s (1,056 k-points) on 16 vCPUs (AMD EPYC)."]}}